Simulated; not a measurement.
{"formula": "CaPaBr6", "space_group": "C2/m", "property": "magnetic ground state among collinear orders", "method": {"name": "r²SCAN+rVV10", "program": "dft", "known_error": "On compounds of Ce, Yb and the actinides in our tests, it told rightly whether a magnet has a net moment or is an antiferromagnet in 29 of 41, and gave moments to 30 of 43 that have no magnetic order. Its competing phases and elements may have used any of our builds. Put on one zero, their energies agreed within 0.13 meV per atom in nine of ten, but about one magnetic run in fifty ended in another state."}, "notes": ["The moments are spins alone, and a site's is that within a sphere whose radius is about 0.4 of its atom's shortest bond.", "The values with spin–orbit coupling rest on a further run, with no atom moved and the spins started along c. All the others leave it out.", "Few compounds of Pa have been made, so a missing competing phase is likelier than usual.", "A partly filled 5f shell has several states in r²SCAN, and a calculation can end in one that is up to 0.1 eV per atom above the lowest, with another gap and another ranking of the magnetic orders.", "The moments on protactinium are the spins alone, without the orbital moment, which opposes the spin and is usually as large or larger. The real moments on protactinium, and their order, may be quite different, or they may vanish.", "r²SCAN puts the filled 5f levels of protactinium too high and the empty ones too low, so the real gap may be much wider than r²SCAN's, as it was by 1.5 to 2 eV in our tests of three dioxides.", "With spin–orbit coupling a gap in r²SCAN+rVV10 is usually too narrow, so it needn't be nearer the real one than the gap without."], "caution": "Some of these results are doubtful; see the notes after them.", "values": {"magnetic_order": "ferromagnetic", "kind_of_order_is_decided_in_this_method": false, "net_moment_μB_per_formula_unit": 1.0, "magnetisation_T": 0.042, "site_moments_μB": {"Pa": 0.97}, "with_spin_orbit": {"sizes_of_spin_moments_μB": {"Pa": 0.89}, "net_spin_moment_μB_per_formula_unit": 0.93}, "without_it_on_the_same_k_points": {"sizes_of_spin_moments_μB": {"Pa": 0.97}, "net_spin_moment_μB_per_formula_unit": 1.0}, "list_of_orders": [{"order": "spins opposed in none of the Pa–Pa pairs at 6.84 Å and all at 7.03 Å", "energy_meV_per_magnetic_atom": -0.1}, {"order": "parallel spins", "energy_meV_per_magnetic_atom": 0}, {"order": "spins opposed in half of the Pa–Pa pairs at 6.84 Å and none at 7.03 Å", "energy_meV_per_magnetic_atom": 0.0}, {"order": "spins opposed in all of the Pa–Pa pairs at 6.84 Å and all at 7.03 Å", "energy_meV_per_magnetic_atom": 0.1}]}, "structure": {"cell": {"a": 7.051, "b": 11.718, "c": 7.032, "beta": 107.21}, "sites": [["Ca", "2a", 0, 0, 0], ["Pa", "2d", 0, 0.5, 0.5], ["Br", "4i", 0.2494, 0, 0.7407], ["Br", "8j", 0.2407, 0.3348, 0.7476]], "relaxed_in": "r²SCAN+rVV10", "starting_structure": "a calculated one from the Open Quantum Materials Database"}, "ground_state": {"method": "r²SCAN+rVV10", "program": "dft", "energy_above_hull_meV_per_atom": 21}, "notes_on_the_results": {"notes": ["By their coarse meshes of k-points, the list's energies can be several meV off.", "The lowest orders that were compared lie within 1 meV per magnetic atom of each other, so in this method the crystal would order only below about 10 K, if at all, unless other pairs of spins couple more strongly.", "The magnetic order is undecided, since the lowest states are too close to rank with confidence. One of them has opposed spins and no net moment, and the values are for another.", "No state is clearly lower than this one, of those found from 11 collinear starts. The list's distances and energies, per Pa, are from rougher runs with fewer k-points, on the structure relaxed from parallel spins. With the full k-points, and relaxed only where that promised a gain, the best other state lies 0.1 meV per Pa lower. That is so slight that parallel spins are shown by convention. The gap depends on the order: in r²SCAN+rVV10 and on the same k-points, another state, with opposed spins and no net moment, has a gap that is 0.07 eV wider. The list leaves out further states, from +0.1 up."]}}